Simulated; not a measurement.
{"material": "amorphous HfSiO₄", "defect": "interstitial K", "method": "These results are calculated by density functional theory, in the hybrid HSE06 unless a key names another functional. The film is modelled by 6 periodic cells, with no surface, which were chosen from 8 for a low energy, a wide gap and few dangling bonds. First the learned potential PET-MAD-S 1.6 quenched them from the melt at about 70 K/ps, with springs to keep hot anions from pairing. r²SCAN then aged each by keeping whichever of over 100 local disturbances lowered it, and r²SCAN+rVV10 relaxed it to zero stress. Plain r²SCAN then relaxed its atoms once more. Each site is a random hollow of a cell. The film only relaxes about the defect, and isn't melted or annealed with it, so an impurity that was there during growth may be bonded otherwise. The search can move the defect by a bond or more, and to another place at each charge. Our plane-wave PAW DFT code relaxed each charge at fixed volume and spin, first in r²SCAN (500 eV) from distorted starts and from the neighbouring charges' structures, and then in HSE06 (450 eV) from the best of those, at Γ. Spin–orbit coupling and zero-point motion are left out. Charged cells have Kumagai and Oba's correction, and vertical levels that of Gake et al., both in our own code, with the film's dielectric constants from perturbation theory in r²SCAN, at Γ in one to three of its cells.", "known_error": "In our tests, mostly on vacancies, H and main-group guests in oxides and nitrides, a site's thermodynamic level in HSE06 moved by 0.05 eV in VASP at the same structures (root mean square), by 0.2 in a cell four times as large, and by 0.2 with 60% more starts, which moved a mean of six sites by 0.1. Most hardly moved, and a few by 1 eV or more. Those starts moved HSE06's vertical levels by 0.4 eV, and formation energies in both HSE06 and r²SCAN by 0.2, apart from two sites in Si₃N₄. Where we compared them, HSE06's gaps of such cells lay from about 1.5 eV under measured ones (SiO₂ and AlN) to about 1 over (Nb₂O₅), so whether a level near an edge is in a real film's gap isn't settled.", "check_against_measurements": "In HSE06, eleven vertical levels in amorphous oxides were 0.9 eV from measured absorption, photoemission and detrapping energies (root mean square), which misses our bar of 0.6, though an absorption also has the attraction that these leave out. The error in a change was 1.2 eV, against 2.1 for predicting none. HSE06's thermodynamic levels in two silicate glasses failed against redox potentials in melts: under 80% of pairs were in order, and changes were worse than predicting none. A melt compensates each charge and these cells don't, and the errors follow the defect's charge, by about 1 eV for each unit.", "definitions": "A level is the Fermi level at which two relaxed charges are equal in energy, whatever barrier lies between them. A vertical level keeps the atoms of its first charge, and has no attraction between electron and hole. Each method's edges are its own highest filled and lowest empty levels of the same cell with nothing added. They can be tail states, and they and the film's own traps can lie on the miscoordinated atoms that a fast quench leaves. U is the level at which a charge gains an electron less that at which it loses one. It is given only at sites where every carrier is on or beside the defect, and the spin on the K changes in both steps with no bond between anions made or broken, so its mean needn't be the difference of the mean levels. A carrier counts as spread if under about half of it lies in a sphere of 15 atoms' volume. So small a cell can't hold a shallow, hydrogen-like state. A state with no unpaired electron is spin-restricted. Each method has its own state of each charge, which is the lowest that it found, except that one with a spread carrier has to be 0.7 eV lower to count, and one with a carrier trapped elsewhere 0.5 eV. Charges that weren't tried can be lower, as the film itself can trap further carriers. A bond is any contact within 0.45 Å of the covalent radii's sum that no third atom bridges at over 80°. Formation energies have the Fermi level at the method's own valence edge, and exchange atoms with bcc K. They leave out what the glass itself gained, where undoing the defect shows a gain. If the K held all the change, its formal valence would be the charge. An atom's spin or share is that in its Voronoi cell.", "charges_tried": ["+1", "0"], "site": "5 of 6", "place_angstrom": [1.19, 6.91, 2.61], "the_host_cells_atoms_by_number_of_bonds_in_r2scan": {"Hf": {"5": 5, "6": 9, "7": 4}, "O": {"2": 40, "3": 29, "4": 3}, "Si": {"4": 18}}, "structure_before_relaxing_made_from_the_r2scan_host": {"lattice_angstrom": [[11.917, 0.089, -0.048], [0.1, 10.959, -0.023], [-0.044, -0.022, 11.707]], "positions_angstrom": {"Hf1": [8.77, 1.28, 11.3], "Hf2": [3.52, 7.93, 1.06], "Hf3": [5.63, 10.28, 0.23], "Hf4": [7.26, 10.35, 9.0], "Hf5": [11.68, 1.98, 4.82], "Hf6": [3.83, 9.63, 4.35], "Hf7": [6.43, 8.06, 6.2], "Hf8": [4.87, 8.41, 9.19], "Hf9": [7.52, 6.52, 8.94], "Hf10": [10.15, 3.34, 2.2], "Hf11": [7.11, 8.44, 2.9], "Hf12": [7.24, 3.29, 9.19], "Hf13": [11.33, 5.19, 5.19], "Hf14": [0.29, 3.2, 10.49], "Hf15": [1.76, 10.79, 9.39], "Hf16": [8.92, 8.49, 11.28], "Hf17": [0.06, 0.48, 0.44], "Hf18": [10.35, 4.05, 7.98], "O19": [3.36, 3.97, 8.41], "O20": [3.06, 6.53, 9.05], "O21": [10.43, 0.71, 10.25], "O22": [10.52, 1.32, 3.08], "O23": [12.01, 10.23, 8.63], "O24": [5.75, 6.94, 8.07], "O25": [9.33, 9.65, 9.22], "O26": [10.73, 4.71, 10.14], "O27": [1.11, 6.04, 4.98], "O28": [8.04, 8.33, 4.79], "O29": [8.25, 10.84, 2.82], "O30": [1.53, 7.56, 7.08], "O31": [10.36, 8.79, 5.96], "O32": [9.82, 6.41, 4.9], "O33": [5.85, 2.89, 10.71], "O34": [8.52, 4.91, 8.46], "O35": [10.9, 3.3, 6.06], "O36": [6.68, 6.6, 2.67], "O37": [0.69, 7.6, 9.62], "O38": [2.1, 0.93, 7.92], "O39": [6.04, 6.36, 5.38], "O40": [10.88, 8.17, 11.49], "O41": [10.05, 0.55, 7.5], "O42": [5.52, 9.01, 1.8], "O43": [1.62, 1.9, 5.44], "O44": [7.21, 8.32, 9.88], "O45": [6.12, 0.85, 1.35], "O46": [4.07, 4.96, 10.86], "O47": [11.17, 2.48, 0.46], "O48": [8.79, 6.39, 10.75], "O49": [5.72, 9.12, 4.58], "O50": [7.51, 0.25, 7.24], "O51": [1.34, 0.48, 1.91], "O52": [11.59, 3.72, 3.56], "O53": [8.39, 8.41, 1.4], "O54": [8.7, 1.75, 5.4], "O55": [8.72, 2.66, 7.79], "O56": [5.89, 9.38, 7.68], "O57": [8.45, 2.06, 1.49], "O58": [3.17, 10.62, 5.87], "O59": [5.26, 4.59, 3.55], "O60": [1.71, 7.49, 0.34], "O61": [3.64, 10.64, 0.53], "O62": [10.53, 9.63, 3.43], "O63": [11.61, 11.06, 5.31], "O64": [3.98, 2.03, 6.62], "O65": [7.8, 10.4, 11.31], "O66": [11.17, 5.58, 7.12], "O67": [5.84, 3.29, 7.88], "O68": [8.3, 7.44, 7.07], "O69": [1.64, 4.57, 10.28], "O70": [4.63, 8.21, 11.17], "O71": [11.74, 2.81, 8.69], "O72": [3.7, 0.37, 3.22], "O73": [0.91, 9.76, 11.18], "O74": [3.19, 7.84, 5.03], "O75": [5.96, 4.7, 0.99], "O76": [5.39, 10.35, 9.91], "O77": [4.39, 4.5, 6.05], "O78": [10.21, 10.81, 1.0], "O79": [7.63, 1.3, 9.68], "O80": [8.87, 3.71, 3.67], "O81": [2.84, 9.01, 8.9], "O82": [6.82, 2.05, 3.62], "O83": [2.78, 9.19, 2.49], "O84": [6.51, 5.19, 10.09], "O85": [8.66, 3.46, 10.85], "O86": [9.91, 4.9, 1.0], "O87": [6.94, 3.88, 5.46], "O88": [0.75, 8.63, 4.77], "O89": [1.23, 1.33, 10.74], "O90": [4.13, 6.35, 1.94], "Si91": [8.7, 1.27, 6.96], "Si92": [7.29, 1.24, 2.34], "Si93": [7.84, 2.89, 4.58], "Si94": [0.51, 8.15, 11.15], "Si95": [2.66, 1.13, 6.41], "Si96": [5.55, 4.38, 11.16], "Si97": [5.65, 4.84, 5.11], "Si98": [10.5, 10.73, 8.84], "Si99": [9.23, 7.66, 5.71], "Si100": [9.9, 10.86, 2.62], "Si101": [9.46, 4.92, 11.15], "Si102": [11.31, 9.56, 4.89], "Si103": [1.93, 7.63, 8.61], "Si104": [4.38, 3.44, 7.26], "Si105": [5.5, 5.56, 2.29], "Si106": [2.92, 10.8, 1.99], "Si107": [3.04, 4.97, 9.63], "Si108": [1.69, 7.47, 5.45], "K109": [1.19, 6.91, 2.61]}}, "gap_in_hse06_ev": 5.92, "gap_in_r2scan_ev": 4.71, "levels": [{"charges": "+1/0", "above_valence_edge_in_hse06_ev": 5.2, "below_conduction_edge_in_hse06_ev": 0.72, "above_valence_edge_in_r2scan_ev": 4.3, "notes_on_hse06": ["Here a carrier lies mainly on the film's atoms beyond the defect's first neighbours at charge 0, in a trap that the film has anyway or that the defect made."]}], "states_in_hse06": [{"charge": "+1", "unpaired_electrons": 0, "lowest_of_the_charges_tried_at_fermi_levels": "below 5.20 eV", "formation_energy_in_r2scan_ev": -5.05, "correction_included_in_hse06_ev": 0.39, "bonds_of_the_added_K": "O at 2.69, O at 2.82, O at 2.84, O at 2.95, O at 3.06, O at 3.07 Å", "unpaired_electrons_tried_in_either_method": [0], "starts": {"HSE06": 1, "r²SCAN": 7}, "largest_force_ev_per_angstrom": 0.01, "relaxed_positions_of_atoms_that_moved_over_0.15_angstrom": {"K109": [-0.72, 7.07, 2.31]}}, {"charge": "0", "unpaired_electrons": 1, "carriers": "some trapped elsewhere in the film", "lowest_of_the_charges_tried_at_fermi_levels": "above 5.20 eV", "formation_energy_in_r2scan_ev": -0.75, "bonds_of_the_added_K": "O at 2.70, O at 2.73, O at 2.78, O at 2.91, O at 2.92, O at 3.12 Å", "atoms_with_most_spin": [{"atom": "Hf9", "spin": 0.36, "from_the_added_atom_angstrom": 5.9, "bonds": "O at 1.96, O at 2.09, O at 2.10, O at 2.13, O at 2.24, O at 2.25 Å"}, {"atom": "Hf16", "spin": 0.25, "from_the_added_atom_angstrom": 3.7, "bonds": "O at 2.01, O at 2.04, O at 2.17, O at 2.20, O at 2.23, O at 2.33 Å"}], "unpaired_electrons_tried_in_either_method": [1], "starts": {"HSE06": 3, "r²SCAN": 15}, "largest_force_ev_per_angstrom": 0.037, "relaxed_positions_of_atoms_that_moved_over_0.15_angstrom": {"Hf9": [7.65, 6.59, 8.99], "Hf16": [8.85, 8.46, 11.14], "O32": [9.96, 6.44, 4.84], "O44": [6.99, 8.37, 9.96], "O48": [8.7, 6.3, 10.96], "O60": [1.57, 7.48, 0.44], "O70": [4.46, 8.28, 11.15], "O88": [0.67, 8.51, 4.71], "K109": [-0.94, 7.08, 2.25]}}]}